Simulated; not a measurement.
{"series": "H that leaves one passivated site, to end in a nearby bond (at H114, a dangling bond on Si, backed by one Ge, one O and one Si) in a stack of HfO₂/SiO₂ on Si₀.₅Ge₀.₅(001), by the charge", "what_changes": "the charge", "about": "These values are gathered from the members' own records, and the series may have further members that aren't given here. A pair of members is compared in the methods that have both. The methods disagree on it if two put it in opposite orders, each by more than any stated margin, and it's otherwise too close to tell if one is within that margin. Signs are counted likewise. A percentage is null where the mean size is within the margin. Agreement between methods doesn't show that they're right.", "quantities": [{"quantity": "the reverse barrier, in eV", "methods_and_checks": [{"for": ["no added charge"], "about": "Plane-wave PAW DFT, with waves that fade out about a cutoff of 510 eV and end at 561, the one k-point (¼, ¼, ¼) and 0.01 eV of Gaussian smearing. A learned potential proposed each route, and r²SCAN and HSE06 each relaxed its ends and its elastic band, unless a member's note says otherwise. The other hybrids are single points on HSE06's path, and the other functionals on r²SCAN's. Each member has its own lowest route, so the partner atoms can differ, as well as what the series changes. A route has a start and an end. Each is this route's own local minimum, with the reactants or the products side by side, and their lowest form can lie well under it. Against 10 measured activation energies of H₂'s reaction with dangling bonds and of the H's loss, with zero-point terms, HSE06 was 0.35 eV off on average (16% of their size). That missed our marks, but beat predicting no change between like cases. The others' mean misses were: HISS 0.36 eV (17%), r²SCAN 0.39 eV (18%). At the Si and Ge of a channel, its barriers counted from H₂ in the gas were on average 0.33 eV too low (21%), and its energies to free an H atom 0.48 eV too high (18%). Some of the measured barriers count from H₂ dissolved in the oxide, which could move that first error by 0.1 eV (6%) either way. Those are all in Si, SiGe, SiC or SiO₂, and no other material's, passivant's or step's energy was checked."}, {"for": ["+1"], "about": "Plane-wave PAW DFT, with waves that fade out about a cutoff of 510 eV and end at 561, the one k-point (¼, ¼, ¼) and 0.01 eV of Gaussian smearing. A learned potential proposed each route, and r²SCAN and HSE06 each relaxed its ends and its elastic band, unless a member's note says otherwise. The other hybrids are single points on HSE06's path, and the other functionals on r²SCAN's. Each member has its own lowest route, so the partner atoms can differ, as well as what the series changes. A route has a start and an end. Each is this route's own local minimum, with the reactants or the products side by side, and their lowest form can lie well under it. Against 10 measured activation energies of H₂'s reaction with dangling bonds and of the H's loss, with zero-point terms, HSE06 was 0.35 eV off on average (16% of their size). That missed our marks, but beat predicting no change between like cases. The others' mean misses were: HISS 0.36 eV (17%), r²SCAN 0.39 eV (18%). At the Si and Ge of a channel, its barriers counted from H₂ in the gas were on average 0.33 eV too low (21%), and its energies to free an H atom 0.48 eV too high (18%). Some of the measured barriers count from H₂ dissolved in the oxide, which could move that first error by 0.1 eV (6%) either way. Those are all in Si, SiGe, SiC or SiO₂, and no other material's, passivant's or step's energy was checked. For HfO₂/SiO₂ on Si₀.₅Ge₀.₅(001), the HSE06 barrier for holes from amorphous HfO₂ into amorphous SiO₂, as a mean over its interfaces, is 0.54 eV (53%) under the median of 2 laboratories' measurements. For HfO₂/SiO₂ on Si₀.₅Ge₀.₅(001), the HSE06 barrier for electrons from Si₀.₅Ge₀.₅ into amorphous SiO₂, as a mean over its interfaces, is 0.75 eV (24%) under one laboratory's measurement. "}], "members": [{"member": "no added charge", "note": "It breaks Si1–Si10 and Si4–H290. It forms Si1–H290. In HSE06 and r²SCAN H290 ends on Si1 alone, and not midway in a bond.", "HSE06": 1.0, "HISS": 1.1, "r²SCAN": 1.04, "RPBE": 0.84}, {"member": "+1", "note": "It breaks Si1–Si10 and Si4–H290. It forms Si1–H290 and Si10–H290.", "HSE06": 0.88, "HISS": 1.02, "r²SCAN": 0.87}], "agreement": {"margin": 0.05, "all methods": {"on_each_member's_sign": {"agree": 2, "disagree": 0}, "on_each_pair's_order": {"agree": 1, "disagree": 0}}, "HISS against HSE06": {"on_each_member's_sign": {"agree": 2, "disagree": 0}, "on_each_pair's_order": {"agree": 1, "disagree": 0}, "mean_difference": 0.12, "mean_absolute_difference_as_percent_of_the_mean_size": 12.8, "mean_absolute_difference_in_changes_between_members_as_percent_of_their_mean_size": 33.3}, "r²SCAN against HSE06": {"on_each_member's_sign": {"agree": 2, "disagree": 0}, "on_each_pair's_order": {"agree": 1, "disagree": 0}, "mean_difference": 0.015, "mean_absolute_difference_as_percent_of_the_mean_size": 2.7, "mean_absolute_difference_in_changes_between_members_as_percent_of_their_mean_size": 41.7}}}, {"quantity": "the top's height over the separated reactants, with the site neutral, any molecule in the gas and any carrier at the band edge of Si₀.₅Ge₀.₅, in eV", "methods_and_checks": [{"for": ["no added charge"], "about": "Plane-wave PAW DFT, with waves that fade out about a cutoff of 510 eV and end at 561, the one k-point (¼, ¼, ¼) and 0.01 eV of Gaussian smearing. A learned potential proposed each route, and r²SCAN and HSE06 each relaxed its ends and its elastic band, unless a member's note says otherwise. The other hybrids are single points on HSE06's path, and the other functionals on r²SCAN's. Each member has its own lowest route, so the partner atoms can differ, as well as what the series changes. A route has a start and an end. Each is this route's own local minimum, with the reactants or the products side by side, and their lowest form can lie well under it. Against 10 measured activation energies of H₂'s reaction with dangling bonds and of the H's loss, with zero-point terms, HSE06 was 0.35 eV off on average (16% of their size). That missed our marks, but beat predicting no change between like cases. The others' mean misses were: HISS 0.36 eV (17%), r²SCAN 0.39 eV (18%). At the Si and Ge of a channel, its barriers counted from H₂ in the gas were on average 0.33 eV too low (21%), and its energies to free an H atom 0.48 eV too high (18%). Some of the measured barriers count from H₂ dissolved in the oxide, which could move that first error by 0.1 eV (6%) either way. Those are all in Si, SiGe, SiC or SiO₂, and no other material's, passivant's or step's energy was checked."}, {"for": ["+1"], "about": "Plane-wave PAW DFT, with waves that fade out about a cutoff of 510 eV and end at 561, the one k-point (¼, ¼, ¼) and 0.01 eV of Gaussian smearing. A learned potential proposed each route, and r²SCAN and HSE06 each relaxed its ends and its elastic band, unless a member's note says otherwise. The other hybrids are single points on HSE06's path, and the other functionals on r²SCAN's. Each member has its own lowest route, so the partner atoms can differ, as well as what the series changes. A route has a start and an end. Each is this route's own local minimum, with the reactants or the products side by side, and their lowest form can lie well under it. Against 10 measured activation energies of H₂'s reaction with dangling bonds and of the H's loss, with zero-point terms, HSE06 was 0.35 eV off on average (16% of their size). That missed our marks, but beat predicting no change between like cases. The others' mean misses were: HISS 0.36 eV (17%), r²SCAN 0.39 eV (18%). At the Si and Ge of a channel, its barriers counted from H₂ in the gas were on average 0.33 eV too low (21%), and its energies to free an H atom 0.48 eV too high (18%). Some of the measured barriers count from H₂ dissolved in the oxide, which could move that first error by 0.1 eV (6%) either way. Those are all in Si, SiGe, SiC or SiO₂, and no other material's, passivant's or step's energy was checked. For HfO₂/SiO₂ on Si₀.₅Ge₀.₅(001), the HSE06 barrier for holes from amorphous HfO₂ into amorphous SiO₂, as a mean over its interfaces, is 0.54 eV (53%) under the median of 2 laboratories' measurements. For HfO₂/SiO₂ on Si₀.₅Ge₀.₅(001), the HSE06 barrier for electrons from Si₀.₅Ge₀.₅ into amorphous SiO₂, as a mean over its interfaces, is 0.75 eV (24%) under one laboratory's measurement. "}], "members": [{"member": "no added charge", "note": "It breaks Si1–Si10 and Si4–H290. It forms Si1–H290. In HSE06 and r²SCAN H290 ends on Si1 alone, and not midway in a bond.", "HSE06": 2.83, "HISS": 3.12, "r²SCAN": 2.75, "RPBE": 2.52}, {"member": "+1", "note": "It breaks Si1–Si10 and Si4–H290. It forms Si1–H290 and Si10–H290.", "HSE06": 3.0, "HISS": 3.07, "r²SCAN": 3.07}], "agreement": {"margin": 0.05, "all methods": {"on_each_member's_sign": {"agree": 2, "disagree": 0}, "on_each_pair's_order": {"agree": 0, "disagree": 0, "too_close_to_tell": 1}}, "HISS against HSE06": {"on_each_member's_sign": {"agree": 2, "disagree": 0}, "on_each_pair's_order": {"agree": 0, "disagree": 0, "too_close_to_tell": 1}, "mean_difference": 0.18, "mean_absolute_difference_as_percent_of_the_mean_size": 6.2, "mean_absolute_difference_in_changes_between_members_as_percent_of_their_mean_size": 129.4}, "r²SCAN against HSE06": {"on_each_member's_sign": {"agree": 2, "disagree": 0}, "on_each_pair's_order": {"agree": 1, "disagree": 0}, "mean_difference": -0.005, "mean_absolute_difference_as_percent_of_the_mean_size": 2.6, "mean_absolute_difference_in_changes_between_members_as_percent_of_their_mean_size": 88.2}}}]}